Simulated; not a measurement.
{"formula": "La3Ag5", "space_group": "Fdd2", "property": "electric field gradients and quadrupole couplings", "method": {"name": "r²SCAN", "program": "dft", "known_error": "In our tests on 74 crystals, 83 quadrupole couplings of various elements lay typically 10% from the measured ones, and within 25% four times in five, though small ones can be far off."}, "notes": ["The gradients are for atoms at rest. Vzz is the tensor's principal value of largest size. A coupling is the size of eQVzz/h, for the isotope's tabulated quadrupole moment Q (Stone, IAEA, INDC(NDS)-0833, 2021). A site's number counts its element's sites in the structure's order."], "caution": "Some of these results are doubtful; see the notes after them.", "values": {"sites": {"La1": {"Vzz_1e21_V_per_m2": 4.51, "asymmetry": 0.75, "Vzz_axis": "at 50° to its shortest bond (to Ag)", "isotope": "139La", "quadrupole_coupling_size_MHz": 22.5, "highest_NQR_line_MHz": 4.52}, "La2": {"Vzz_1e21_V_per_m2": 6.39, "asymmetry": 0.58, "Vzz_axis": "at 14° to its shortest bond (to Ag)", "isotope": "139La", "quadrupole_coupling_size_MHz": 31.9, "highest_NQR_line_MHz": 6.59}, "Ag1": {"Vzz_1e21_V_per_m2": 8.95, "asymmetry": 0.12}, "Ag2": {"Vzz_1e21_V_per_m2": 10.9, "asymmetry": 0.47}, "Ag3": {"Vzz_1e21_V_per_m2": -10.8, "asymmetry": 0.88}}}, "structure": {"cell": {"a": 6.235, "b": 18.127, "c": 14.581}, "sites": [["La", "8a", 0, 0, 0], ["La", "16b", 0.0593, 0.1684, 0.5092], ["Ag", "8a", 0, 0, 0.4465], ["Ag", "16b", 0.0484, 0.1647, 0.0862], ["Ag", "16b", 0.0979, 0.1919, 0.8971]], "relaxed_in": "r²SCAN", "starting_structure": "a calculated one from the Alexandria database"}, "ground_state": {"method": "r²SCAN", "program": "dft", "energy_above_hull_meV_per_atom": 56, "magnetic_order": "none"}, "notes_on_the_results": {"notes": ["At Ag1, Ag2 and Ag3, a coarser mesh of k-points may change the gradient by up to a quarter, or by 0.04 × 10²¹ V/m² where it is small.", "Where the asymmetry is near 1, Vzz's sign and axis say little."]}, "run_times": {"this_property": ["r²SCAN single point with electric field gradients, 2 runs (16 atoms): 49 s (256 k-points) and 91 s (480 k-points) on 16 vCPUs (Intel Xeon)."]}}